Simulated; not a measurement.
{"material": "amorphous Zr₀.₇Sc₀.₃O₁.₁₃N₀.₄₈ on GaN", "family": "amorphous insulators on GaN and silicon carbide", "design": {"channel": "GaN", "host": "Zr", "guest": "Sc", "share": 0.3, "nitrogen": 0.3}, "what": "one periodic stack of amorphous Zr₀.₇Sc₀.₃O₁.₁₃N₀.₄₈ and GaN(0001), with two interfaces", "formula": "Ga120Sc13Zr30H18N143O54", "method": "Quenched from the melt with the learned potential PET-MAD, and partly relaxed in r²SCAN with the channel's inner planes held. The barriers use this stack's line-up, HSE06 edges for the channel, and dielectric-dependent PBE0 edges for the vibrating glass. The channel is two mirrored halves, whose backs are capped with hydrogen and face each other across a gap.", "check_against_measurements": {"summary": "Barriers for holes were compared with 18 photoemission values from three groups, mostly of simple oxides on GaN. A change of insulator within one group's values was 0.63 eV off, against 1.03 eV for predicting no change, but among the metal oxides alone it was hardly better than predicting no change. Barriers for electrons failed the same check (1.6 eV off, no better than no change), and oxynitrides, the interface's own dipole and the other properties are unchecked.", "properties": {"barrier for holes": {"bar": "missed, with an error in a change of 0.63 eV, where 0.5 was allowed and predicting no change gives 1.03", "least_change_taken_as_resolved": "0.65 eV"}}, "failed": {"barrier for electrons": "an error in a change of 1.63 eV, against a bar of 0.50 and 1.60 for predicting no change"}}, "caveats": ["The hybrid's gaps of these glasses can miss those of real films by about 2 eV either way. Silica's is 9.9 eV against a measured 8.9 (Afanas'ev and Stesmans, 2000), and MgO's barriers on GaN are 2.3 eV for holes and 0.1 for electrons, against a measured 1.2 and 2.8 (Supardan and colleagues, 2019)."], "caution": "Some of these results are doubtful; see the notes after them.", "against_photoemission": "This very pair wasn't compared. In the check's ZrO₂ on GaN, the insulator's conduction edge over the channel's valence edge is 0.32 eV below one group's measured value, and the barrier for holes is 0.75 eV above one group's measured value. Nitrogen moves the valence edge, and this design may miss by another amount.", "quench_ps": 13.8, "barriers_ev": {"electrons": 0.8, "holes": -0.042}, "r2scan_gap_at_one_k_point_ev": 1.741, "largest_force_left_ev_angstrom": 0.105, "structure_from_learned_potential": {"lattice_angstrom": [[9.567, 5.524, 0.0], [-9.567, 5.524, 0.0], [0.0, 0.0, 46.326]], "sites_fractional": [["Ga", 0.0066, 0.5051, 0.6064], ["Ga", 0.1705, 0.8379, 0.6068], ["Ga", 0.0018, 0.0043, 0.6065], ["Ga", 0.1699, 0.3379, 0.6084], ["Ga", 0.3336, 0.6691, 0.606], ["Ga", 0.3333, 0.1664, 0.6056], ["Ga", 0.4994, 0.5018, 0.604], ["Ga", 0.6663, 0.8371, 0.6057], ["Ga", 0.5034, 0.0058, 0.6026], ["Ga", 0.6698, 0.3364, 0.5976], ["Ga", 0.8378, 0.6746, 0.6052], ["Ga", 0.8378, 0.1705, 0.6063], ["N", 0.1694, 0.6708, 0.5916], ["N", 0.3359, 0.0042, 0.5909], ["N", 0.1693, 0.1711, 0.5926], ["N", 0.3331, 0.5017, 0.5914], ["N", 0.4998, 0.8358, 0.5915], ["N", 0.5011, 0.3347, 0.5916], ["N", 0.6675, 0.6693, 0.5919], ["N", 0.8333, 0.0025, 0.5917], ["N", 0.6737, 0.1719, 0.5904], ["N", 0.8377, 0.505, 0.5924], ["N", 0.0048, 0.8397, 0.5915], ["N", 0.0029, 0.337, 0.5927], ["Ga", 0.1676, 0.6678, 0.5498], ["Ga", 0.3325, 0.9999, 0.5493], ["Ga", 0.1663, 0.1673, 0.5502], ["Ga", 0.3319, 0.4998, 0.5497], ["Ga", 0.4996, 0.8325, 0.5494], ["Ga", 0.498, 0.333, 0.5485], ["Ga", 0.6671, 0.6675, 0.5496], ["Ga", 0.8337, 0.0002, 0.5498], ["Ga", 0.6681, 0.1657, 0.5481], ["Ga", 0.8366, 0.503, 0.5489], ["Ga", 0.0017, 0.8353, 0.5498], ["Ga", 0.0009, 0.3338, 0.5503], ["N", 0.0, 0.5, 0.5358], ["N", 0.1667, 0.8333, 0.5358], ["N", 0.0, 0.0, 0.5358], ["N", 0.1667, 0.3333, 0.5358], ["N", 0.3333, 0.6667, 0.5358], ["N", 0.3333, 0.1667, 0.5358], ["N", 0.5, 0.5, 0.5358], ["N", 0.6667, 0.8333, 0.5358], ["N", 0.5, 0.0, 0.5358], ["N", 0.6667, 0.3333, 0.5358], ["N", 0.8333, 0.6667, 0.5358], ["N", 0.8333, 0.1667, 0.5358], ["Ga", 0.0, 0.5, 0.4935], ["Ga", 0.1667, 0.8333, 0.4935], ["Ga", 0.0, 0.0, 0.4935], ["Ga", 0.1667, 0.3333, 0.4935], ["Ga", 0.3333, 0.6667, 0.4935], ["Ga", 0.3333, 0.1667, 0.4935], ["Ga", 0.5, 0.5, 0.4935], ["Ga", 0.6667, 0.8333, 0.4935], ["Ga", 0.5, 0.0, 0.4935], ["Ga", 0.6667, 0.3333, 0.4935], ["Ga", 0.8333, 0.6667, 0.4935], ["Ga", 0.8333, 0.1667, 0.4935], ["N", 0.1667, 0.6667, 0.4797], ["N", 0.3333, 1.0, 0.4797], ["N", 0.1667, 0.1667, 0.4797], ["N", 0.3333, 0.5, 0.4797], ["N", 0.5, 0.8333, 0.4797], ["N", 0.5, 0.3333, 0.4797], ["N", 0.6667, 0.6667, 0.4797], ["N", 0.8333, 1.0, 0.4797], ["N", 0.6667, 0.1667, 0.4797], ["N", 0.8333, 0.5, 0.4797], ["N", 0.0, 0.8333, 0.4797], ["N", 1.0, 0.3333, 0.4797], ["Ga", 0.1667, 0.6667, 0.4375], ["Ga", 0.3333, 1.0, 0.4375], ["Ga", 0.1667, 0.1667, 0.4375], ["Ga", 0.3333, 0.5, 0.4375], ["Ga", 0.5, 0.8333, 0.4375], ["Ga", 0.5, 0.3333, 0.4375], ["Ga", 0.6667, 0.6667, 0.4375], ["Ga", 0.8333, 1.0, 0.4375], ["Ga", 0.6667, 0.1667, 0.4375], ["Ga", 0.8333, 0.5, 0.4375], ["Ga", 0.0, 0.8333, 0.4375], ["Ga", 1.0, 0.3333, 0.4375], ["N", 0.0, 0.5, 0.4236], ["N", 0.1667, 0.8333, 0.4236], ["N", 0.0, 0.0, 0.4236], ["N", 0.1667, 0.3333, 0.4236], ["N", 0.3333, 0.6667, 0.4236], ["N", 0.3333, 0.1667, 0.4236], ["N", 0.5, 0.5, 0.4236], ["N", 0.6667, 0.8333, 0.4236], ["N", 0.5, 0.0, 0.4236], ["N", 0.6667, 0.3333, 0.4236], ["N", 0.8333, 0.6667, 0.4236], ["N", 0.8333, 0.1667, 0.4236], ["Ga", 0.0, 0.5, 0.3814], ["Ga", 0.1667, 0.8333, 0.3814], ["Ga", 0.0, 0.0, 0.3814], ["Ga", 0.1667, 0.3333, 0.3814], ["Ga", 0.3333, 0.6667, 0.3814], ["Ga", 0.3333, 0.1667, 0.3814], ["Ga", 0.5, 0.5, 0.3814], ["Ga", 0.6667, 0.8333, 0.3814], ["Ga", 0.5, 0.0, 0.3814], ["Ga", 0.6667, 0.3333, 0.3814], ["Ga", 0.8333, 0.6667, 0.3814], ["Ga", 0.8333, 0.1667, 0.3814], ["N", 0.1667, 0.6667, 0.3676], ["N", 0.3333, 1.0, 0.3676], ["N", 0.1667, 0.1667, 0.3676], ["N", 0.3333, 0.5, 0.3676], ["N", 0.5, 0.8333, 0.3676], ["N", 0.5, 0.3333, 0.3676], ["N", 0.6667, 0.6667, 0.3676], ["N", 0.8333, 1.0, 0.3676], ["N", 0.6667, 0.1667, 0.3676], ["N", 0.8333, 0.5, 0.3676], ["N", 0.0, 0.8333, 0.3676], ["N", 1.0, 0.3333, 0.3676], ["H", 0.3333, 1.0, 0.3456], ["H", 0.1667, 0.1667, 0.3456], ["H", 0.3333, 0.5, 0.3456], ["H", 0.5, 0.8333, 0.3456], ["H", 0.6667, 0.6667, 0.3456], ["H", 0.6667, 0.1667, 0.3456], ["H", 0.8333, 0.5, 0.3456], ["H", 0.0, 0.8333, 0.3456], ["H", 1.0, 0.3333, 0.3456], ["Ga", 0.9924, 0.4838, 0.9975], ["Ga", 0.1678, 0.8297, 0.005], ["Ga", 0.0052, 0.0028, 0.0072], ["Ga", 0.1668, 0.3301, 0.996], ["Ga", 0.3379, 0.6651, 0.9946], ["Ga", 0.3333, 0.1602, 0.0002], ["Ga", 0.503, 0.4992, 0.9974], ["Ga", 0.6662, 0.8276, 0.0012], ["Ga", 0.5048, 0.9969, 0.9989], ["Ga", 0.6706, 0.3433, 0.999], ["Ga", 0.8445, 0.6676, 0.9993], ["Ga", 0.8369, 0.1711, 0.0063], ["N", 0.1649, 0.6586, 0.0105], ["N", 0.3377, 0.9948, 0.0143], ["N", 0.1702, 0.1696, 0.0142], ["N", 0.3332, 0.4984, 0.0119], ["N", 0.5002, 0.8285, 0.0138], ["N", 0.4979, 0.3294, 0.0132], ["N", 0.6737, 0.664, 0.0134], ["N", 0.8347, 0.9999, 0.0136], ["N", 0.6692, 0.1711, 0.0137], ["N", 0.8388, 0.5015, 0.0147], ["N", 0.0057, 0.8373, 0.0158], ["N", 0.0071, 0.3308, 0.0151], ["Ga", 0.1671, 0.6634, 0.0552], ["Ga", 0.3351, 0.0005, 0.0566], ["Ga", 0.1693, 0.1702, 0.0567], ["Ga", 0.3338, 0.5003, 0.0543], ["Ga", 0.4985, 0.8317, 0.0556], ["Ga", 0.5002, 0.3339, 0.0555], ["Ga", 0.6669, 0.6647, 0.0556], ["Ga", 0.8319, 0.9989, 0.0576], ["Ga", 0.6653, 0.1677, 0.0564], ["Ga", 0.8341, 0.4998, 0.056], ["Ga", 0.9996, 0.8319, 0.058], ["Ga", 0.0031, 0.3351, 0.0568], ["N", 0.0, 0.5, 0.0699], ["N", 0.1667, 0.8333, 0.0699], ["N", 0.0, 0.0, 0.0699], ["N", 0.1667, 0.3333, 0.0699], ["N", 0.3333, 0.6667, 0.0699], ["N", 0.3333, 0.1667, 0.0699], ["N", 0.5, 0.5, 0.0699], ["N", 0.6667, 0.8333, 0.0699], ["N", 0.5, 0.0, 0.0699], ["N", 0.6667, 0.3333, 0.0699], ["N", 0.8333, 0.6667, 0.0699], ["N", 0.8333, 0.1667, 0.0699], ["Ga", 0.0, 0.5, 0.1121], ["Ga", 0.1667, 0.8333, 0.1121], ["Ga", 0.0, 0.0, 0.1121], ["Ga", 0.1667, 0.3333, 0.1121], ["Ga", 0.3333, 0.6667, 0.1121], ["Ga", 0.3333, 0.1667, 0.1121], ["Ga", 0.5, 0.5, 0.1121], ["Ga", 0.6667, 0.8333, 0.1121], ["Ga", 0.5, 0.0, 0.1121], ["Ga", 0.6667, 0.3333, 0.1121], ["Ga", 0.8333, 0.6667, 0.1121], ["Ga", 0.8333, 0.1667, 0.1121], ["N", 0.1667, 0.6667, 0.1259], ["N", 0.3333, 1.0, 0.1259], ["N", 0.1667, 0.1667, 0.1259], ["N", 0.3333, 0.5, 0.1259], ["N", 0.5, 0.8333, 0.1259], ["N", 0.5, 0.3333, 0.1259], ["N", 0.6667, 0.6667, 0.1259], ["N", 0.8333, 1.0, 0.1259], ["N", 0.6667, 0.1667, 0.1259], ["N", 0.8333, 0.5, 0.1259], ["N", 0.0, 0.8333, 0.1259], ["N", 1.0, 0.3333, 0.1259], ["Ga", 0.1667, 0.6667, 0.1682], ["Ga", 0.3333, 1.0, 0.1682], ["Ga", 0.1667, 0.1667, 0.1682], ["Ga", 0.3333, 0.5, 0.1682], ["Ga", 0.5, 0.8333, 0.1682], ["Ga", 0.5, 0.3333, 0.1682], ["Ga", 0.6667, 0.6667, 0.1682], ["Ga", 0.8333, 1.0, 0.1682], ["Ga", 0.6667, 0.1667, 0.1682], ["Ga", 0.8333, 0.5, 0.1682], ["Ga", 0.0, 0.8333, 0.1682], ["Ga", 1.0, 0.3333, 0.1682], ["N", 0.0, 0.5, 0.182], ["N", 0.1667, 0.8333, 0.182], ["N", 0.0, 0.0, 0.182], ["N", 0.1667, 0.3333, 0.182], ["N", 0.3333, 0.6667, 0.182], ["N", 0.3333, 0.1667, 0.182], ["N", 0.5, 0.5, 0.182], ["N", 0.6667, 0.8333, 0.182], ["N", 0.5, 0.0, 0.182], ["N", 0.6667, 0.3333, 0.182], ["N", 0.8333, 0.6667, 0.182], ["N", 0.8333, 0.1667, 0.182], ["Ga", 0.0, 0.5, 0.2242], ["Ga", 0.1667, 0.8333, 0.2242], ["Ga", 0.0, 0.0, 0.2242], ["Ga", 0.1667, 0.3333, 0.2242], ["Ga", 0.3333, 0.6667, 0.2242], ["Ga", 0.3333, 0.1667, 0.2242], ["Ga", 0.5, 0.5, 0.2242], ["Ga", 0.6667, 0.8333, 0.2242], ["Ga", 0.5, 0.0, 0.2242], ["Ga", 0.6667, 0.3333, 0.2242], ["Ga", 0.8333, 0.6667, 0.2242], ["Ga", 0.8333, 0.1667, 0.2242], ["N", 0.1667, 0.6667, 0.2381], ["N", 0.3333, 1.0, 0.2381], ["N", 0.1667, 0.1667, 0.2381], ["N", 0.3333, 0.5, 0.2381], ["N", 0.5, 0.8333, 0.2381], ["N", 0.5, 0.3333, 0.2381], ["N", 0.6667, 0.6667, 0.2381], ["N", 0.8333, 1.0, 0.2381], ["N", 0.6667, 0.1667, 0.2381], ["N", 0.8333, 0.5, 0.2381], ["N", 0.0, 0.8333, 0.2381], ["N", 1.0, 0.3333, 0.2381], ["H", 0.3333, 1.0, 0.2601], ["H", 0.1667, 0.1667, 0.2601], ["H", 0.3333, 0.5, 0.2601], ["H", 0.5, 0.8333, 0.2601], ["H", 0.6667, 0.6667, 0.2601], ["H", 0.6667, 0.1667, 0.2601], ["H", 0.8333, 0.5, 0.2601], ["H", 0.0, 0.8333, 0.2601], ["H", 1.0, 0.3333, 0.2601], ["N", 0.1916, 0.8499, 0.6469], ["Zr", 0.6569, 0.9971, 0.6683], ["N", 0.3675, 0.6839, 0.8432], ["O", 0.2583, 0.4755, 0.8937], ["O", 0.9798, 0.0141, 0.6458], ["O", 0.0211, 0.346, 0.6969], ["O", 0.9552, 0.2498, 0.8812], ["O", 0.8675, 0.5369, 0.7007], ["N", 0.7434, 0.8662, 0.7854], ["O", 0.3501, 0.169, 0.6459], ["O", 0.9692, 0.9633, 0.7476], ["N", 0.176, 0.7838, 0.8599], ["N", 0.3186, 0.0247, 0.7113], ["Zr", 0.5632, 0.3967, 0.9283], ["O", 0.898, 0.751, 0.803], ["Zr", 0.3046, 0.3208, 0.8732], ["O", 0.5957, 0.4968, 0.8059], ["O", 0.5316, 0.0461, 0.6417], ["Zr", 0.7112, 0.278, 0.7691], ["O", 0.0271, 0.5307, 0.6461], ["N", 0.5039, 0.4966, 0.9571], ["Zr", 0.3275, 0.4739, 0.937], ["O", 0.4699, 0.7733, 0.7349], ["O", 0.5733, 0.2158, 0.912], ["Zr", 0.9977, 0.182, 0.6737], ["Zr", 0.3043, 0.8207, 0.82], ["Zr", 0.7011, 0.6539, 0.7776], ["Zr", 0.8072, 0.7836, 0.9364], ["O", 0.3284, 0.358, 0.7562], ["N", 0.3486, 0.302, 0.9139], ["O", 0.1617, 0.166, 0.6976], ["Sc", 0.9821, 0.6781, 0.835], ["Sc", 0.845, 0.8898, 0.8251], ["O", 0.8687, 0.3021, 0.8185], ["Sc", 0.0833, 0.9003, 0.7823], ["O", 0.6014, 0.306, 0.7396], ["O", 0.8181, 0.6064, 0.7502], ["Zr", 0.3204, 0.8357, 0.7266], ["O", 0.3449, 0.5313, 0.6978], ["Sc", 0.0149, 0.6913, 0.6677], ["N", 0.1526, 0.3146, 0.9548], ["Zr", 0.715, 0.6446, 0.8736], ["O", 0.9848, 0.8317, 0.6928], ["Sc", 0.5669, 0.844, 0.8635], ["O", 0.65, 0.7348, 0.8394], ["O", 0.4756, 0.6473, 0.7852], ["Zr", 0.4559, 0.5682, 0.826], ["Zr", 0.689, 0.1203, 0.8233], ["N", 0.5167, 0.477, 0.8636], ["Zr", 0.3656, 0.5561, 0.7436], ["O", 0.9106, 0.4309, 0.7643], ["Zr", 0.1925, 0.6164, 0.876], ["Zr", 0.3562, 0.9993, 0.6663], ["O", 0.4778, 0.3622, 0.6994], ["Zr", 0.8873, 0.3709, 0.8652], ["O", 0.6695, 0.2301, 0.859], ["O", 0.3374, 0.648, 0.6459], ["O", 0.2818, 0.3633, 0.824], ["O", 0.3791, 0.18, 0.856], ["Sc", 0.0044, 0.3294, 0.9271], ["O", 0.8151, 0.1298, 0.9248], ["O", 0.0672, 0.5058, 0.8432], ["O", 0.0524, 0.2695, 0.7782], ["Zr", 0.0052, 0.6002, 0.7344], ["Sc", 0.4695, 0.0766, 0.8827], ["N", 0.7081, 0.0922, 0.7743], ["Sc", 0.3968, 0.2277, 0.7329], ["O", 0.0195, 0.0462, 0.8032], ["O", 0.9386, 0.8275, 0.8579], ["N", 0.1652, 0.3362, 0.6493], ["O", 0.8269, 0.1639, 0.6467], ["O", 0.2359, 0.0956, 0.7638], ["Zr", 0.1117, 0.9806, 0.7178], ["N", 0.9968, 0.5053, 0.901], ["O", 0.686, 0.831, 0.9614], ["Zr", 0.8879, 0.5374, 0.938], ["O", 0.103, 0.6727, 0.8018], ["Zr", 0.8809, 0.0388, 0.8941], ["O", 0.2056, 0.9515, 0.8178], ["N", 0.7011, 0.8191, 0.8979], ["N", 0.1649, 0.678, 0.702], ["O", 0.2639, 0.0045, 0.9], ["Zr", 0.5002, 0.6426, 0.6675], ["Sc", 0.8361, 0.8402, 0.6681], ["Zr", 0.5324, 0.8487, 0.9366], ["O", 0.8587, 0.6954, 0.6441], ["N", 0.6486, 0.8331, 0.6471], ["Sc", 0.3257, 0.3076, 0.6691], ["O", 0.4953, 0.9713, 0.8399], ["Sc", 0.5868, 0.3554, 0.8382], ["O", 0.4805, 0.4845, 0.6442], ["Zr", 0.1658, 0.9745, 0.8609], ["O", 0.7972, 0.5193, 0.8512], ["N", 0.9712, 0.9778, 0.9257], ["Zr", 0.0673, 0.4693, 0.792], ["Zr", 0.1926, 0.1034, 0.9278], ["O", 0.5789, 0.582, 0.7422], ["O", 0.5988, 0.2391, 0.8044], ["N", 0.9374, 0.401, 0.9599], ["Zr", 0.8867, 0.057, 0.7697], ["O", 0.1102, 0.1199, 0.8762], ["N", 0.1918, 0.5631, 0.7577], ["Zr", 0.1612, 0.5112, 0.6743], ["O", 0.4707, 0.9175, 0.6907], ["O", 0.6739, 0.665, 0.6892], ["Sc", 0.6855, 0.1929, 0.9433], ["O", 0.1184, 0.8114, 0.7462], ["Zr", 0.6779, 0.5166, 0.714], ["Sc", 0.5548, 0.859, 0.7719], ["O", 0.3834, 0.8751, 0.7789], ["N", 0.3629, 0.6747, 0.9533], ["O", 0.7661, 0.0104, 0.8482], ["N", 0.6828, 0.3713, 0.9587], ["N", 0.7458, 0.5804, 0.9131], ["O", 0.8174, 0.0072, 0.6927], ["N", 0.9189, 0.7078, 0.9612], ["Zr", 0.2082, 0.2365, 0.7884], ["O", 0.2735, 0.0947, 0.9639], ["O", 0.4833, 0.9007, 0.8965], ["N", 0.5441, 0.006, 0.9598]]}, "structure_after_r2scan": {"lattice_angstrom": [[9.567, 5.524, 0.0], [-9.567, 5.524, 0.0], [0.0, 0.0, 46.326]], "sites_fractional": [["Ga", 0.0028, 0.5011, 0.6066], ["Ga", 0.1666, 0.8335, 0.6074], ["Ga", 0.997, 0.9991, 0.607], ["Ga", 0.1654, 0.3326, 0.6087], ["Ga", 0.3293, 0.6641, 0.6067], ["Ga", 0.3299, 0.1623, 0.6059], ["Ga", 0.4953, 0.4977, 0.6049], ["Ga", 0.6617, 0.8323, 0.6066], ["Ga", 0.4996, 0.0019, 0.6033], ["Ga", 0.6668, 0.3332, 0.5984], ["Ga", 0.8342, 0.6706, 0.6055], ["Ga", 0.8334, 0.1657, 0.6067], ["N", 0.1661, 0.6668, 0.5918], ["N", 0.3326, 0.0004, 0.5911], ["N", 0.1655, 0.1662, 0.5928], ["N", 0.3298, 0.4978, 0.5917], ["N", 0.4958, 0.8319, 0.5919], ["N", 0.4979, 0.3315, 0.5919], ["N", 0.6636, 0.6652, 0.5923], ["N", 0.829, 0.9981, 0.592], ["N", 0.6697, 0.1682, 0.5908], ["N", 0.8346, 0.5016, 0.5923], ["N", 0.0012, 0.8357, 0.5918], ["N", 0.9986, 0.3327, 0.5928], ["Ga", 0.1674, 0.6674, 0.5501], ["Ga", 0.3322, 0.9995, 0.5495], ["Ga", 0.1657, 0.1667, 0.5505], ["Ga", 0.3316, 0.4994, 0.55], ["Ga", 0.4991, 0.832, 0.5498], ["Ga", 0.4977, 0.3329, 0.5489], ["Ga", 0.6665, 0.6671, 0.55], ["Ga", 0.833, 0.9995, 0.5501], ["Ga", 0.6678, 0.1653, 0.5485], ["Ga", 0.8361, 0.5025, 0.5492], ["Ga", 0.0013, 0.8349, 0.5501], ["Ga", 0.0004, 0.3333, 0.5505], ["N", 0.0, 0.5, 0.5358], ["N", 0.1667, 0.8333, 0.5358], ["N", 0.0, 0.0, 0.5358], ["N", 0.1667, 0.3333, 0.5358], ["N", 0.3333, 0.6667, 0.5358], ["N", 0.3333, 0.1667, 0.5358], ["N", 0.5, 0.5, 0.5358], ["N", 0.6667, 0.8333, 0.5358], ["N", 0.5, 0.0, 0.5358], ["N", 0.6667, 0.3333, 0.5358], ["N", 0.8333, 0.6667, 0.5358], ["N", 0.8333, 0.1667, 0.5358], ["Ga", 0.0, 0.5, 0.4935], ["Ga", 0.1667, 0.8333, 0.4935], ["Ga", 0.0, 0.0, 0.4935], ["Ga", 0.1667, 0.3333, 0.4935], ["Ga", 0.3333, 0.6667, 0.4935], ["Ga", 0.3333, 0.1667, 0.4935], ["Ga", 0.5, 0.5, 0.4935], ["Ga", 0.6667, 0.8333, 0.4935], ["Ga", 0.5, 0.0, 0.4935], ["Ga", 0.6667, 0.3333, 0.4935], ["Ga", 0.8333, 0.6667, 0.4935], ["Ga", 0.8333, 0.1667, 0.4935], ["N", 0.1667, 0.6667, 0.4797], ["N", 0.3333, 1.0, 0.4797], ["N", 0.1667, 0.1667, 0.4797], ["N", 0.3333, 0.5, 0.4797], ["N", 0.5, 0.8333, 0.4797], ["N", 0.5, 0.3333, 0.4797], ["N", 0.6667, 0.6667, 0.4797], ["N", 0.8333, 1.0, 0.4797], ["N", 0.6667, 0.1667, 0.4797], ["N", 0.8333, 0.5, 0.4797], ["N", 0.0, 0.8333, 0.4797], ["N", 1.0, 0.3333, 0.4797], ["Ga", 0.1667, 0.6667, 0.4375], ["Ga", 0.3333, 1.0, 0.4375], ["Ga", 0.1667, 0.1667, 0.4375], ["Ga", 0.3333, 0.5, 0.4375], ["Ga", 0.5, 0.8333, 0.4375], ["Ga", 0.5, 0.3333, 0.4375], ["Ga", 0.6667, 0.6667, 0.4375], ["Ga", 0.8333, 1.0, 0.4375], ["Ga", 0.6667, 0.1667, 0.4375], ["Ga", 0.8333, 0.5, 0.4375], ["Ga", 0.0, 0.8333, 0.4375], ["Ga", 1.0, 0.3333, 0.4375], ["N", 0.0, 0.5, 0.4236], ["N", 0.1667, 0.8333, 0.4236], ["N", 0.0, 0.0, 0.4236], ["N", 0.1667, 0.3333, 0.4236], ["N", 0.3333, 0.6667, 0.4236], ["N", 0.3333, 0.1667, 0.4236], ["N", 0.5, 0.5, 0.4236], ["N", 0.6667, 0.8333, 0.4236], ["N", 0.5, 0.0, 0.4236], ["N", 0.6667, 0.3333, 0.4236], ["N", 0.8333, 0.6667, 0.4236], ["N", 0.8333, 0.1667, 0.4236], ["Ga", 0.0, 0.5, 0.3814], ["Ga", 0.1667, 0.8333, 0.3814], ["Ga", 0.0, 0.0, 0.3814], ["Ga", 0.1667, 0.3333, 0.3814], ["Ga", 0.3333, 0.6667, 0.3814], ["Ga", 0.3333, 0.1667, 0.3814], ["Ga", 0.5, 0.5, 0.3814], ["Ga", 0.6667, 0.8333, 0.3814], ["Ga", 0.5, 0.0, 0.3814], ["Ga", 0.6667, 0.3333, 0.3814], ["Ga", 0.8333, 0.6667, 0.3814], ["Ga", 0.8333, 0.1667, 0.3814], ["N", 0.1667, 0.6667, 0.3676], ["N", 0.3333, 1.0, 0.3676], ["N", 0.1667, 0.1667, 0.3676], ["N", 0.3333, 0.5, 0.3676], ["N", 0.5, 0.8333, 0.3676], ["N", 0.5, 0.3333, 0.3676], ["N", 0.6667, 0.6667, 0.3676], ["N", 0.8333, 1.0, 0.3676], ["N", 0.6667, 0.1667, 0.3676], ["N", 0.8333, 0.5, 0.3676], ["N", 0.0, 0.8333, 0.3676], ["N", 1.0, 0.3333, 0.3676], ["H", 0.3333, 1.0, 0.3456], ["H", 0.1667, 0.1667, 0.3456], ["H", 0.3333, 0.5, 0.3456], ["H", 0.5, 0.8333, 0.3456], ["H", 0.6667, 0.6667, 0.3456], ["H", 0.6667, 0.1667, 0.3456], ["H", 0.8333, 0.5, 0.3456], ["H", 0.0, 0.8333, 0.3456], ["H", 1.0, 0.3333, 0.3456], ["Ga", 0.9897, 0.4837, 0.9986], ["Ga", 0.1672, 0.8381, 0.0023], ["Ga", 0.0055, 0.0061, 0.0046], ["Ga", 0.1655, 0.3318, 0.9981], ["Ga", 0.3345, 0.6649, 0.995], ["Ga", 0.3256, 0.1552, 0.0006], ["Ga", 0.5003, 0.4988, 0.9971], ["Ga", 0.6677, 0.8318, 0.0013], ["Ga", 0.5042, 0.9968, 0.9997], ["Ga", 0.6639, 0.3381, 0.9989], ["Ga", 0.8418, 0.667, 0.9999], ["Ga", 0.8433, 0.191, 0.999], ["N", 0.1621, 0.6635, 0.0098], ["N", 0.3382, 0.9961, 0.0149], ["N", 0.1688, 0.1707, 0.0151], ["N", 0.3336, 0.5006, 0.0124], ["N", 0.4992, 0.8278, 0.014], ["N", 0.4925, 0.3275, 0.013], ["N", 0.6715, 0.6649, 0.0134], ["N", 0.8365, 0.0096, 0.0113], ["N", 0.6689, 0.171, 0.0133], ["N", 0.8334, 0.4987, 0.0147], ["N", 0.0031, 0.8391, 0.0152], ["N", 0.009, 0.3362, 0.0162], ["Ga", 0.1665, 0.6648, 0.0546], ["Ga", 0.3349, 0.0001, 0.0566], ["Ga", 0.1682, 0.1693, 0.0568], ["Ga", 0.3336, 0.5004, 0.0545], ["Ga", 0.4985, 0.8317, 0.0556], ["Ga", 0.4993, 0.3333, 0.0552], ["Ga", 0.6665, 0.665, 0.0554], ["Ga", 0.8327, 0.0021, 0.0557], ["Ga", 0.6671, 0.1678, 0.0555], ["Ga", 0.8333, 0.4993, 0.056], ["Ga", 0.9998, 0.833, 0.0572], ["Ga", 0.0016, 0.3337, 0.0569], ["N", 0.0, 0.5, 0.0699], ["N", 0.1667, 0.8333, 0.0699], ["N", 0.0, 0.0, 0.0699], ["N", 0.1667, 0.3333, 0.0699], ["N", 0.3333, 0.6667, 0.0699], ["N", 0.3333, 0.1667, 0.0699], ["N", 0.5, 0.5, 0.0699], ["N", 0.6667, 0.8333, 0.0699], ["N", 0.5, 0.0, 0.0699], ["N", 0.6667, 0.3333, 0.0699], ["N", 0.8333, 0.6667, 0.0699], ["N", 0.8333, 0.1667, 0.0699], ["Ga", 0.0, 0.5, 0.1121], ["Ga", 0.1667, 0.8333, 0.1121], ["Ga", 0.0, 0.0, 0.1121], ["Ga", 0.1667, 0.3333, 0.1121], ["Ga", 0.3333, 0.6667, 0.1121], ["Ga", 0.3333, 0.1667, 0.1121], ["Ga", 0.5, 0.5, 0.1121], ["Ga", 0.6667, 0.8333, 0.1121], ["Ga", 0.5, 0.0, 0.1121], ["Ga", 0.6667, 0.3333, 0.1121], ["Ga", 0.8333, 0.6667, 0.1121], ["Ga", 0.8333, 0.1667, 0.1121], ["N", 0.1667, 0.6667, 0.1259], ["N", 0.3333, 1.0, 0.1259], ["N", 0.1667, 0.1667, 0.1259], ["N", 0.3333, 0.5, 0.1259], ["N", 0.5, 0.8333, 0.1259], ["N", 0.5, 0.3333, 0.1259], ["N", 0.6667, 0.6667, 0.1259], ["N", 0.8333, 1.0, 0.1259], ["N", 0.6667, 0.1667, 0.1259], ["N", 0.8333, 0.5, 0.1259], ["N", 0.0, 0.8333, 0.1259], ["N", 1.0, 0.3333, 0.1259], ["Ga", 0.1667, 0.6667, 0.1682], ["Ga", 0.3333, 1.0, 0.1682], ["Ga", 0.1667, 0.1667, 0.1682], ["Ga", 0.3333, 0.5, 0.1682], ["Ga", 0.5, 0.8333, 0.1682], ["Ga", 0.5, 0.3333, 0.1682], ["Ga", 0.6667, 0.6667, 0.1682], ["Ga", 0.8333, 1.0, 0.1682], ["Ga", 0.6667, 0.1667, 0.1682], ["Ga", 0.8333, 0.5, 0.1682], ["Ga", 0.0, 0.8333, 0.1682], ["Ga", 1.0, 0.3333, 0.1682], ["N", 0.0, 0.5, 0.182], ["N", 0.1667, 0.8333, 0.182], ["N", 0.0, 0.0, 0.182], ["N", 0.1667, 0.3333, 0.182], ["N", 0.3333, 0.6667, 0.182], ["N", 0.3333, 0.1667, 0.182], ["N", 0.5, 0.5, 0.182], ["N", 0.6667, 0.8333, 0.182], ["N", 0.5, 0.0, 0.182], ["N", 0.6667, 0.3333, 0.182], ["N", 0.8333, 0.6667, 0.182], ["N", 0.8333, 0.1667, 0.182], ["Ga", 0.0, 0.5, 0.2242], ["Ga", 0.1667, 0.8333, 0.2242], ["Ga", 0.0, 0.0, 0.2242], ["Ga", 0.1667, 0.3333, 0.2242], ["Ga", 0.3333, 0.6667, 0.2242], ["Ga", 0.3333, 0.1667, 0.2242], ["Ga", 0.5, 0.5, 0.2242], ["Ga", 0.6667, 0.8333, 0.2242], ["Ga", 0.5, 0.0, 0.2242], ["Ga", 0.6667, 0.3333, 0.2242], ["Ga", 0.8333, 0.6667, 0.2242], ["Ga", 0.8333, 0.1667, 0.2242], ["N", 0.1667, 0.6667, 0.2381], ["N", 0.3333, 1.0, 0.2381], ["N", 0.1667, 0.1667, 0.2381], ["N", 0.3333, 0.5, 0.2381], ["N", 0.5, 0.8333, 0.2381], ["N", 0.5, 0.3333, 0.2381], ["N", 0.6667, 0.6667, 0.2381], ["N", 0.8333, 1.0, 0.2381], ["N", 0.6667, 0.1667, 0.2381], ["N", 0.8333, 0.5, 0.2381], ["N", 0.0, 0.8333, 0.2381], ["N", 1.0, 0.3333, 0.2381], ["H", 0.3333, 1.0, 0.2601], ["H", 0.1667, 0.1667, 0.2601], ["H", 0.3333, 0.5, 0.2601], ["H", 0.5, 0.8333, 0.2601], ["H", 0.6667, 0.6667, 0.2601], ["H", 0.6667, 0.1667, 0.2601], ["H", 0.8333, 0.5, 0.2601], ["H", 0.0, 0.8333, 0.2601], ["H", 1.0, 0.3333, 0.2601], ["N", 0.1833, 0.841, 0.6475], ["Zr", 0.6464, 0.9867, 0.6692], ["N", 0.3473, 0.6615, 0.8451], ["O", 0.2346, 0.4507, 0.8958], ["O", 0.9687, 1.0, 0.646], ["O", 0.0078, 0.3326, 0.6965], ["O", 0.9331, 0.2268, 0.8817], ["O", 0.8537, 0.5223, 0.7012], ["N", 0.7232, 0.8426, 0.786], ["O", 0.3423, 0.1611, 0.6462], ["O", 0.9529, 0.9454, 0.7479], ["N", 0.1563, 0.7613, 0.8612], ["N", 0.3064, 0.0117, 0.7122], ["Zr", 0.5442, 0.3804, 0.9274], ["O", 0.8793, 0.7288, 0.8037], ["Zr", 0.2843, 0.2972, 0.8753], ["O", 0.5748, 0.4751, 0.8074], ["O", 0.5229, 0.0381, 0.6424], ["Zr", 0.6917, 0.2562, 0.7709], ["O", 0.0175, 0.5214, 0.6463], ["N", 0.4925, 0.4864, 0.9567], ["Zr", 0.3103, 0.4607, 0.9382], ["O", 0.4492, 0.7524, 0.7355], ["O", 0.5565, 0.2002, 0.9117], ["Zr", 0.9866, 0.1689, 0.6739], ["Zr", 0.2839, 0.7987, 0.8207], ["Zr", 0.6826, 0.6316, 0.7786], ["Zr", 0.7891, 0.7618, 0.9369], ["O", 0.3074, 0.3381, 0.7575], ["N", 0.3245, 0.2738, 0.9163], ["O", 0.1482, 0.1517, 0.6975], ["Sc", 0.9616, 0.6561, 0.8356], ["Sc", 0.8253, 0.8671, 0.8257], ["O", 0.8446, 0.2871, 0.8185], ["Sc", 0.0641, 0.8795, 0.7827], ["O", 0.5869, 0.2911, 0.741], ["O", 0.803, 0.5912, 0.7508], ["Zr", 0.3041, 0.8205, 0.7274], ["O", 0.3293, 0.5127, 0.698], ["Sc", 0.0049, 0.6804, 0.6686], ["N", 0.1384, 0.3105, 0.9574], ["Zr", 0.6973, 0.6226, 0.8744], ["O", 0.9729, 0.8187, 0.6935], ["Sc", 0.5495, 0.8236, 0.8641], ["O", 0.6289, 0.7109, 0.8405], ["O", 0.4518, 0.6247, 0.7865], ["Zr", 0.4355, 0.5454, 0.8269], ["Zr", 0.6693, 0.0984, 0.8243], ["N", 0.497, 0.4531, 0.8665], ["Zr", 0.3432, 0.5351, 0.7445], ["O", 0.8892, 0.4139, 0.7653], ["Zr", 0.1744, 0.5945, 0.8768], ["Zr", 0.3464, 0.9906, 0.6671], ["O", 0.4637, 0.3453, 0.7005], ["Zr", 0.8659, 0.35, 0.8667], ["O", 0.6485, 0.2077, 0.8596], ["O", 0.3277, 0.6372, 0.6464], ["O", 0.2646, 0.3404, 0.8256], ["O", 0.3582, 0.1563, 0.8572], ["Sc", 0.9858, 0.3062, 0.9283], ["O", 0.7985, 0.1086, 0.9261], ["O", 0.0452, 0.4825, 0.8451], ["O", 0.0313, 0.2479, 0.78], ["Zr", 0.9887, 0.5812, 0.7352], ["Sc", 0.4528, 0.0565, 0.8831], ["N", 0.6887, 0.0695, 0.7761], ["Sc", 0.3826, 0.2132, 0.7344], ["O", 0.9988, 0.023, 0.8038], ["O", 0.921, 0.8065, 0.8584], ["N", 0.1544, 0.3241, 0.6494], ["O", 0.8166, 0.1513, 0.6467], ["O", 0.2171, 0.0759, 0.7645], ["Zr", 0.0988, 0.9683, 0.7186], ["N", 0.9727, 0.4757, 0.9038], ["O", 0.6721, 0.8168, 0.9615], ["Zr", 0.8641, 0.5111, 0.9398], ["O", 0.0853, 0.6491, 0.8032], ["Zr", 0.8658, 0.0188, 0.8948], ["O", 0.1837, 0.9263, 0.8187], ["N", 0.6883, 0.8007, 0.8983], ["N", 0.151, 0.6635, 0.7024], ["O", 0.2458, 0.979, 0.9012], ["Zr", 0.4891, 0.6318, 0.6689], ["Sc", 0.8242, 0.8267, 0.6691], ["Zr", 0.5188, 0.8361, 0.9375], ["O", 0.8494, 0.6848, 0.6445], ["N", 0.6376, 0.8216, 0.6479], ["Sc", 0.3153, 0.2974, 0.67], ["O", 0.4771, 0.948, 0.8403], ["Sc", 0.5647, 0.331, 0.8392], ["O", 0.4706, 0.4762, 0.6449], ["Zr", 0.1471, 0.9508, 0.8617], ["O", 0.7771, 0.4977, 0.8522], ["N", 0.9539, 0.9577, 0.9269], ["Zr", 0.0423, 0.4439, 0.7928], ["Zr", 0.1724, 0.0705, 0.9287], ["O", 0.5602, 0.561, 0.7432], ["O", 0.5744, 0.2155, 0.8053], ["N", 0.8997, 0.3549, 0.964], ["Zr", 0.8672, 0.0341, 0.7706], ["O", 0.091, 0.0964, 0.8779], ["N", 0.1671, 0.5361, 0.7579], ["Zr", 0.1493, 0.4982, 0.6747], ["O", 0.4607, 0.9068, 0.6915], ["O", 0.6615, 0.6518, 0.6901], ["Sc", 0.6675, 0.1761, 0.9429], ["O", 0.1034, 0.7933, 0.7468], ["Zr", 0.6638, 0.5009, 0.7151], ["Sc", 0.5337, 0.836, 0.7729], ["O", 0.3634, 0.8536, 0.7798], ["N", 0.3484, 0.6618, 0.9536], ["O", 0.7485, 0.9885, 0.848], ["N", 0.6609, 0.3533, 0.9583], ["N", 0.7341, 0.5627, 0.9137], ["O", 0.8069, 0.9954, 0.6931], ["N", 0.9061, 0.6888, 0.9613], ["Zr", 0.1886, 0.2154, 0.7897], ["O", 0.2225, 0.0469, 0.9683], ["O", 0.4745, 0.8875, 0.8973], ["N", 0.5258, 0.9924, 0.9601]]}, "definitions": "The barrier for holes is the channel's valence edge less the insulator's, and that for electrons is the insulator's conduction edge less the channel's. By our own rule, the glass's valence edge passes over one filled level for every 20 anions, which in oxides usually puts it 0.2 to 0.7 eV under the highest, and with nitrogen can put it further. Its conduction edge passes over up to as many empty levels that are spread over fewer than ten atoms.", "notes_on_the_results": {"known_limit": "Against 12 measured cases on GaN and SiC, ten of this method's conduction edges were within about 0.8 eV, as often high as low. MgO's was about 3 eV too low, and that of an oxide of Al and Ti 1.5 eV too high. So a change in the barrier for electrons between insulators was no better than predicting none. "}, "run_times": ["r²SCAN and HSE06 on the channel's crystal (4 atoms): 11 s on 16 vCPUs (Intel Xeon).", "melt, quench and vibrations of the glass with PET-MAD, 6 runs (104 atoms): 1,438 to 1,556 s each on 4 vCPUs (AMD EPYC).", "r²SCAN relaxation of the glass in the DFT code, 6 runs (104 atoms): 113 to 595 s each on 16 vCPUs (AMD EPYC, Intel Xeon).", "levels of the glass in the DFT code, once with HSE06 and twice with dielectric-dependent PBE0, 6 runs (104 atoms): 227 to 418 s each on 16 vCPUs (AMD EPYC, Intel Xeon).", "melt and quench of the insulator on the channel with PET-MAD, 10 runs (288 atoms): 774 to 1,894 s each on 16 vCPUs (AMD EPYC).", "r²SCAN relaxation of the stack in the DFT code, 10 runs (378 atoms): 366 to 869 s each on 16 vCPUs (AMD EPYC, Intel Xeon)."]}